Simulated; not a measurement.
{"formula": "LuU4O4S5", "space_group": "I4/mmm", "property": "electric field gradients and quadrupole couplings", "method": {"name": "r²SCAN", "program": "dft", "known_error": "In our tests on 74 crystals, none a known magnet or with a U, 83 quadrupole couplings lay typically 10% from the measured ones, but small ones can be far off, and in four salts with nearly degenerate d orbitals Fe's Mössbauer splittings were mostly 1.6 to 3 times too large."}, "notes": ["The gradients are for atoms at rest. Vzz is the tensor's principal value of largest size. A coupling is the size of eQVzz/h, for the isotope's tabulated quadrupole moment Q (Stone, IAEA, INDC(NDS)-0833, 2021). A site's number counts its element's sites in the structure's order.", "Spin–orbit coupling is left out, which can move the gradients at and beside Lu and U. In our tests it moved some heavy elements' by next to nothing, and Bi's in Bi₂Se₃ by over half.", "The gradients are those of the magnetic state, whose order, uneven filling of the orbitals or slight distortion can give a site a gradient or an asymmetry that the structure's symmetry forbids. Where it makes a site's atoms differ, the largest is given. An NQR line leaves out the hyperfine field of that order, which would split it.", "The remaining notes are on the crystal's structure and ground state.", "A partly filled 5f shell has several states in r²SCAN, and a calculation can end in one that is up to 0.1 eV per atom above the lowest, with another gap and another ranking of the magnetic orders.", "The ground state's moments on uranium are the spins alone, without the orbital moments that spin–orbit coupling brings. The real moments on uranium, and their order, may be quite different, or they may vanish.", "r²SCAN puts the filled 5f levels of uranium too high and the empty ones too low, which can close a gap, and then makes its magnetic order unreliable.", "r²SCAN can give a metal moments that are too large, or that the real one lacks, and can choose the wrong order."], "caution": "Some of these results are doubtful; see the notes after them.", "structure": {"cell": {"a": 3.837, "c": 34.293}, "sites": [["Lu", "2a", 0, 0, 0], ["U", "4e", 0, 0, 0.1913], ["U", "4e", 0, 0, 0.3867], ["O", "8g", 0, 0.5, 0.1504], ["S", "2b", 0, 0, 0.5], ["S", "4e", 0, 0, 0.0768], ["S", "4e", 0, 0, 0.2778]], "relaxed_in": "r²SCAN", "starting_structure": "a measured one from the Crystallography Open Database"}, "values": {"sites": {"Lu": {"Vzz_1e21_V_per_m2": -16.0, "asymmetry": 0.0, "isotope": "175Lu", "quadrupole_coupling_size_MHz": 1351, "highest_NQR_line_MHz": 290}, "U1": {"Vzz_1e21_V_per_m2": null}, "U2": {"Vzz_1e21_V_per_m2": null}, "O": {"Vzz_1e21_V_per_m2": 0.74, "asymmetry": 0.34, "Vzz_axis": "along c", "isotope": "17O", "quadrupole_coupling_size_MHz": 0.455, "highest_NQR_line_MHz": 0.134}, "S1": {"Vzz_1e21_V_per_m2": -2.86, "asymmetry": 0.0, "isotope": "33S", "quadrupole_coupling_size_MHz": 4.79, "highest_NQR_line_MHz": 2.4}, "S2": {"Vzz_1e21_V_per_m2": -2.67, "asymmetry": 0.0, "isotope": "33S", "quadrupole_coupling_size_MHz": 4.48, "highest_NQR_line_MHz": 2.24}, "S3": {"Vzz_1e21_V_per_m2": -2.29, "asymmetry": 0.0, "isotope": "33S", "quadrupole_coupling_size_MHz": 3.84, "highest_NQR_line_MHz": 1.92}}}, "ground_state": {"method": "r²SCAN", "program": "dft", "energy_above_hull_meV_per_atom": 0, "magnetic_order": "ferromagnetic", "kind_of_order_is_decided_in_this_method": false}, "notes_on_the_results": {"notes": ["In 10²¹ V/m², Vzz comes out as −6.47 (asymmetry 0.00) at U1 and +18.2 (asymmetry 0.00) at U2. That isn't given as a value, since the f shell may be partly filled, and this calculation can't be relied on for which of its orbitals are filled.", "By Löwdin's projections, O's p orbital along the axis of Vzz holds 1.60 electrons, and the two across it 1.61 each on average. These counts move charge from anions to cations, so they compare only between sites with like neighbours, and to about 0.03 electron. In our tests an imbalance of under 0.2 electron followed the gradient poorly.", "At Lu, S1, S2 and S3, a coarser mesh of k-points may change the gradient by up to a quarter, or by 0.04 × 10²¹ V/m² where it is small.", "The remaining notes are on the crystal's structure and ground state.", "The magnetic order is undecided, since the lowest states are too close to rank with confidence."]}, "run_times": {"this_property": ["r²SCAN single point with electric field gradients, 2 runs (14 atoms, spin-polarised): 64 s (324 k-points) and 68 s (784 k-points) on 16 vCPUs (AMD EPYC).", "r²SCAN single point (14 atoms, 324 k-points, spin-polarised): 73 s on 16 vCPUs (AMD EPYC).", "Together these used 55 vCPU-minutes."]}}